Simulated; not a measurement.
{"formula": "Ba2LaIrO6", "space_group": "C2/m", "property": "band gap", "method": {"name": "HSE06, without phonons or spin–orbit coupling", "program": "dft", "known_error": "In our one test on a magnet of a 4d or 5d metal HSE06's gap was about 2 eV wider than the measured one, and in 44 magnetic insulators of 3d metals it missed by 0.7 eV on average."}, "notes": ["The least direct gap is taken within one spin.", "HSE06's band edges were sought on its k-mesh, at points where the ground state's bands lie at or near their edges, and where its own levels pointed to a narrower gap. So a place that symmetry doesn't fix is usually taken from those bands, and is only rough.", "HSE06 with spin–orbit coupling isn't set up here for magnets.", "Spin–orbit coupling, which is left out, may change this gap.", "Coordinates of k are in the reciprocal axes of the conventional cell.", "The remaining notes are on the crystal's structure and ground state.", "Without a U, r²SCAN can turn an insulating oxide or halide with moments into a metal.", "The magnetic orders were compared without spin–orbit coupling, which is strong on Ir, and can change which is lowest.", "r²SCAN can give a metal moments that are too large, or that the real one lacks, and can choose the wrong order."], "caution": "Some of these results are doubtful; see the notes after them.", "values": {"band_gap_eV": 0.96, "gap_type": "indirect", "valence_top_at": "near k = (0.02, 0.47, 0.49)", "conduction_bottom_at": "near k = (0.2, 0.2, −0.2)", "least_direct_gap_eV": 1.17, "least_direct_gap_at": "near k = (0, 0.4, 0.2)", "band_gap_with_spin_orbit_eV": null}, "structure": {"cell": {"a": 10.47, "b": 6.033, "c": 6.108, "beta": 125.31}, "sites": [["Ba", "4i", 0.2475, 0, 0.745], ["La", "2a", 0, 0, 0], ["Ir", "2d", 0, 0.5, 0.5], ["O", "4i", 0.2732, 0, 0.2273], ["O", "8j", 0.0241, 0.2702, 0.2977]], "relaxed_in": "r²SCAN", "starting_structure": "a calculated one from the Materials Project"}, "ground_state": {"method": "r²SCAN", "program": "dft", "energy_above_hull_meV_per_atom": 0, "band_gap_eV": 0.0, "band_gap_with_spin_orbit_eV": 0.0, "magnetic_order": "ferromagnetic"}, "notes_on_the_results": {"notes": ["Both edges belong to the minority spin.", "HSE06 can hold up moments and open a false gap in a compound of a 4d or 5d metal that is really a metal, as many ruthenates and molybdates are.", "The structure was relaxed as a metal's, since r²SCAN leaves it no gap.", "The remaining notes are on the crystal's structure and ground state.", "Spin–orbit coupling takes the ground state's density of states at the Fermi level from 0.34 to 0.20 per eV per atom.", "By the formula's charges, its Ir has four 5d electrons, and in an octahedron spin–orbit coupling usually leaves such an ion with no moment (J = 0). So the real crystal may well have no moments on Ir, and no order of them. In our tests K₂OsBr₆ and Ba₂YIrO₆ kept their moments even with the coupling, though both are really non-magnetic (Warzanowski et al., doi:10.1103/PhysRevB.108.125120, 2023; and Hammerath et al., arXiv:1707.06027, 2017)."]}, "run_times": {"this_property": ["HSE06 single point with band energies, 2 runs (10 atoms, 5×5×5 k-mesh, bands at 10 k-points, spin-polarised): 5.5 to 8.0 min each on 16 vCPUs (AMD EPYC).", "PBEsol+U single point, 7 runs (10 atoms, 16 k-points, spin-polarised): 4 to 32 s each on 4 vCPUs, summing to 62 s.", "PBEsol+U search for the lowest filling of the orbitals (10 atoms, 16 k-points, spin-polarised, light settings): 25 s on 4 vCPUs (AMD EPYC).", "Together these used 3.7 vCPU-hours."]}}